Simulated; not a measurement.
{"formula": "BaNi2As2", "space_group": "I4/mmm", "property": "phonon-limited electrical resistivity", "method": {"name": "An attempt at harmonic phonons and their coupling to the electrons by linear response in r²SCAN, without spin–orbit coupling, and then at the Boltzmann equation, whose result our own script scales to the converged plasma energy", "program": "dft", "known_error": "In our tests, several metals that have been made had an imaginary phonon in PBEsol, and of the 48 that didn't, three had one in r²SCAN."}, "caution": "Some of these results are doubtful; see the notes after them.", "values": {"resistivity_300K_microohm_cm": null}, "structure": {"cell": {"a": 4.089, "c": 12}, "sites": [["Ba", "2a", 0, 0, 0], ["Ni", "4d", 0, 0.5, 0.25], ["As", "4e", 0, 0, 0.3444]], "relaxed_in": "r²SCAN", "starting_structure": "a calculated one from the Materials Project"}, "measured": ["The measured resistivity is about 70 μΩ cm, in the basal plane, at room temperature, by electrical transport, on a single crystal (Sefat et al., arXiv:0903.0629, 2009).", "A measured resistivity includes scattering by defects, and in a magnet by spins."], "ground_state": {"method": "r²SCAN", "program": "dft", "energy_above_hull_meV_per_atom": 0, "magnetic_order": "none"}, "notes_on_the_results": {"notes": ["No value is given. Its phonons are real at the calculated wavevectors but come out imaginary between them, as they do in a crystal that is nearly unstable, or on a mesh that is too coarse. There were 3 runs, in which the phonons' mesh, the k-points and the Fermi surface's mesh stood for supercells of the following widths. At 12, 35 and 93 Å, some phonons came out imaginary between the calculated wavevectors, and λ was 1.01. At 16, 33 and 98 Å, some phonons came out imaginary between the calculated wavevectors, and λ was 1.62. At 20, 41 and 123 Å, some phonons came out imaginary between the calculated wavevectors, and λ was 1.52. No larger mesh was tried, by our limits on a calculation's memory and time.", "The run's numbers follow all the same. They may be far off.", "The DFT code relaxed the crystal again in r²SCAN, where its volume is 0.2% larger. Linear response gave its harmonic phonons and their coupling to the electrons, on a mesh that stands for a supercell 20 Å wide. The electrons' smearing of 0.4 eV, with which the phonons were calculated, can hide a weak charge-density wave. For the sums over the Fermi surface, the phonons and their coupling were interpolated onto a much denser mesh.", "By the Boltzmann equation, phonons give a perfect crystal 75.3 μΩ cm at 300 K, as the inverse of its mean conductivity. It is 57.0 in the plane of a and b, and 209 along c.", "Carriers, in r²SCAN: a plasma energy of 4.55 eV, 0.69 states per eV per atom at the Fermi level, and a root mean square speed of 0.48 × 10⁶ m/s. The plasma energy is a root mean square over directions. It is 5.24 in the plane of a and b, and 2.70 along c.", "Scattering: λ = 1.52, and λ_tr = 1.50 with each collision counted by how much it turns the current. Half of λ_tr comes from phonons under 5.6 meV. The lifetime, by Drude's formula, is 3.13 fs.", "In μΩ cm, the resistivity is 1207 λ_tr over the square of the plasma energy in eV, times 0.99 for how fully 300 K excites the phonons, and times 0.87 for the rest: the current favours the states that scatter least, and the bands change within kT of the Fermi level. With only the temperature and the phonons' excitation changed, as in Ziman's formula, it rises by 0.341% per K at 300 K, and falls to 17.1 μΩ cm at 77 K, where that formula errs high. Half of the resistivity at 77 K comes from phonons under 4.9 meV.", "The mean free path, weighted by the current, is 1.78 nm. That is so short that a real crystal's resistivity would begin to saturate, below this value. A square wire 8 nm wide along a, the best of three directions at right angles, would have 65.4 μΩ cm, if its walls scatter every electron diffusely. Wires in other directions may differ: in our two tests on cubic metals, they gave up to 7% more in NiAl, and about twice as much in ReO₃.", "By Drude's formula, the resistivity is scaled from the plasma energy on the Fermi surface's mesh to the converged one. The mean free path isn't scaled, and its change with the mesh isn't given. With an eighth of the points on the mesh for the Fermi surface, the resistivity comes out within 1%, and the wire's differs by under 1%. The full mesh's density of states is within 3% of the converged one. These numbers are from the run at 20, 41 and 123 Å. At q = (0.5, 0, 0.5) in the reciprocal axes of the cell that is given, where a distortion would double the primitive cell, the phonons are merely interpolated, so an instability there could be missed. The usual correction of the interpolated phonons, from a finer mesh of k-points, couldn't be had, so they are interpolated plainly, which can put λ a fifth or more off.", "Its λ is over 1.3, and one so large is often overstated. In our test, three compounds with one got about two to four times the λ that measurements give. The resistivity rises with λ. Spin fluctuations are left out, and if they are strong here they would add to the resistivity.", "The remaining notes are on the crystal's structure and ground state.", "The crystal's relaxation began in space group C2/m with 5 atoms in the primitive cell, and ended within 0.03 Å of the higher symmetry of space group I4/mmm."]}, "run_times": {"this_property": ["r²SCAN single point, 2 runs (5 atoms): 6 s (100 k-points) and 10 s (864 k-points) on 4 vCPUs (Intel Xeon).", "r²SCAN relaxation (5 atoms, 400 k-points, 4 steps): 12 s on 4 vCPUs (Intel Xeon).", "r²SCAN DFPT electron–phonon coupling with its ground state, Boltzmann resistivity and Eliashberg equations, 3 runs (5 atoms): from 40 min (256 k-points, 32-point q-mesh, 6,912-point fine k- and q-mesh) to 3.5 h (600 k-points, 75-point q-mesh, 16,200-point fine k- and q-mesh) on 60 vCPUs (Intel Xeon), summing to 4.9 h.", "Together these used 292 vCPU-hours."]}}